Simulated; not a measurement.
{"formula": "YNb2Ir2", "space_group": "I4/mmm", "property": "electric field gradients and quadrupole couplings", "method": {"name": "r²SCAN", "program": "dft", "known_error": "These runs use's own PAW data, which differ from the ground state's."}, "notes": ["The gradients are for atoms at rest. Vzz is the tensor's principal value of largest size. A coupling is the size of eQVzz/h, for the isotope's tabulated quadrupole moment Q (Stone, IAEA, INDC(NDS)-0833, 2021).", "Spin–orbit coupling is left out, which can move the gradients at and beside Ir. In our tests it moved some heavy elements' by next to nothing, and Bi's in Bi₂Se₃ by over half."], "caution": "Some of these results are doubtful; see the notes after them.", "structure": {"cell": {"a": 4.425, "c": 10.454}, "sites": [["Y", "2a", 0, 0, 0], ["Nb", "4d", 0, 0.5, 0.25], ["Ir", "4e", 0, 0, 0.3754]], "relaxed_in": "r²SCAN", "starting_structure": "a calculated one from the Alexandria database"}, "values": {"sites": {"Y": {"Vzz_1e21_V_per_m2": 1.56, "asymmetry": 0.0}, "Nb": {"Vzz_1e21_V_per_m2": 6.19, "asymmetry": 0.0, "isotope": "93Nb", "quadrupole_coupling_size_MHz": 47.9, "highest_NQR_line_MHz": 7.99}, "Ir": {"Vzz_1e21_V_per_m2": -19.5, "asymmetry": 0.0, "Vzz_axis": "along c (towards a neighbouring Ir)", "isotope": "191Ir", "quadrupole_coupling_size_MHz": 385, "highest_NQR_line_MHz": 192}}}, "ground_state": {"method": "r²SCAN", "program": "dft", "energy_above_hull_meV_per_atom": 69, "magnetic_order": "none"}, "notes_on_the_results": {"notes": ["By Löwdin's projections in the DFT code, Ir's d orbitals hold 7.85 electrons, and dxy + dx²−y² − (dxz + dyz)/2 − dz² is −0.03, with z along the axis of Vzz. These counts move charge from anions to cations, so they compare only between sites with like neighbours, and to about 0.03 electron. A positive imbalance makes Vzz more positive, but uneven p orbitals, which aren't counted, often outweigh it.", "The gradient at Ir is less sure than the known error says.", "At Y and Nb, a coarser mesh of k-points may change the gradient by up to a quarter, or by 0.04 × 10²¹ V/m² where it is small."]}, "run_times": {"this_property": ["r²SCAN single point with electric field gradients (5 atoms, 4,000 k-points): 78 s on 4 vCPUs (Intel Xeon).", "r²SCAN single point with electric field gradients on a coarser k-mesh as a check (5 atoms, 1,944 k-points): 10 s on 4 vCPUs (Intel Xeon).", "r²SCAN single point (5 atoms, 864 k-points): 24 s on 4 vCPUs (Intel Xeon).", "Together these used 7.5 vCPU-minutes."]}}